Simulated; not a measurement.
{"material": "amorphous Al₀.₆Hf₀.₄O₁.₂₄N₀.₃₁ on SiGe₃", "family": "amorphous insulators on silicon, germanium and other cubic channels", "design": {"channel": "SiGe3", "host": "Al", "guest": "Hf", "share": 0.4, "nitrogen": 0.2}, "what": "one cell of amorphous Al₀.₆Hf₀.₄O₁.₂₄N₀.₃₁", "formula": "Al27Hf18N13O57", "method": "Quenched from the melt with the learned potential PET-MAD, which also gave the vibrations, and relaxed with its cell in r²SCAN (our DFT code). The gap with vibrations is from one snapshot, so its difference from the gap at rest is noisy. A gap is at Γ. It passes over one filled level for every 20 anions, and up to as many empty ones that are spread over fewer than ten atoms. The optical permittivity is from r²SCAN in VASP.", "check_against_measurements": {"summary": "This method failed its check, against internal photoemission from one group on 12 channels and photoemission from seven groups on silicon. Between channels, a change in the insulator's conduction edge over the channel's valence edge was 0.68 eV off (root mean square), where 0.5 was allowed and predicting no change gives 0.70. A change of insulator was 0.69 eV off for electrons, against 0.64, and 0.87 for holes, against 0.92. Without silica, both were about twice as far off as predicting no change. Against internal photoemission, the conduction edges of insulators other than silica lay 0.5 eV too low on silicon, on average, and 0.5 eV too high on germanium. Barriers for holes were 0.7 eV too high on average, and Al₂O₃'s and HfO₂'s on silicon 0.9 to 2.3 eV too high. Nine of the alloy channels weren't compared, SiGe among them. The channel's gap, which the barrier for electrons subtracts, is unchecked, as are the density, the permittivity and the bonds.", "properties": {}}, "caveats": ["By our own rule, a cell is partly crystallised if its cations' strongest Bragg peak is over half a perfect crystal's. Glassy ones have 0.15 to 0.4 of it, and some lie between.", "The hybrid's gaps of these glasses can miss those of real films by about 2 eV either way. Silica's is 9.9 eV against a measured 8.9 (Afanas'ev and Stesmans, 2000)."], "quench_ps": 13.8, "partly_crystallised": false, "density_g_cm3": 6.245, "optical_permittivity_zz": 3.851, "gap_ev": {"r2scan": 4.202, "hse06": 5.12, "dielectric_dependent_pbe0": 5.945, "dielectric_dependent_pbe0_with_vibrations": 5.502}, "cations": {"Al": {"anions_around": 4.556, "median_bond_angstrom": 1.832}, "Hf": {"anions_around": 6.5, "median_bond_angstrom": 2.121}}, "largest_force_left_ev_angstrom": 0.031, "structure_from_learned_potential": {"lattice_angstrom": [[11.116, 0.0, 0.0], [0.0, 11.116, 0.0], [0.0, 0.0, 11.116]], "sites_fractional": [["N", 0.2561, 0.0732, 0.4845], ["O", 0.6774, 0.282, 0.7276], ["O", 0.8187, 0.1666, 0.8607], ["O", 0.6201, 0.7933, 0.2443], ["Al", 0.3586, 0.2156, 0.8395], ["Al", 0.4117, 0.6919, 0.7244], ["Al", 0.9884, 0.8149, 0.5792], ["Al", 0.4944, 0.1004, 0.6144], ["O", 0.112, 0.2611, 0.4552], ["O", 0.3862, 0.849, 0.6737], ["O", 0.0876, 0.7223, 0.9102], ["Al", 0.5232, 0.395, 0.971], ["Hf", 0.4114, 0.9432, 0.8444], ["O", 0.7163, 0.677, 0.5099], ["Al", 0.8493, 0.008, 0.5142], ["Hf", 0.717, 0.8813, 0.1005], ["Al", 0.9642, 0.7048, 0.016], ["O", 0.0332, 0.7683, 0.1444], ["O", 0.8318, 0.8702, 0.6212], ["Al", 0.0039, 0.0593, 0.6768], ["O", 0.6946, 0.2211, 0.352], ["Al", 0.9637, 0.2731, 0.1809], ["O", 0.6297, 0.7376, 0.0201], ["Al", 0.3601, 0.2829, 0.1781], ["O", 0.4502, 0.11, 0.9336], ["O", 0.2213, 0.2162, 0.9238], ["Al", 0.3869, 0.8058, 0.3513], ["Hf", 0.6255, 0.1664, 0.8732], ["O", 0.6795, 0.4087, 0.5065], ["O", 0.9794, 0.9652, 0.8067], ["N", 0.8473, 0.8016, 0.9538], ["O", 0.6995, 0.4291, 0.2103], ["O", 0.9214, 0.3723, 0.8121], ["Al", 0.6533, 0.2794, 0.1873], ["O", 0.1077, 0.4741, 0.9303], ["O", 0.3569, 0.1091, 0.7108], ["N", 0.8779, 0.5543, 0.0304], ["O", 0.0971, 0.4667, 0.6933], ["O", 0.2947, 0.1424, 0.1326], ["Al", 0.148, 0.1596, 0.063], ["Hf", 0.4552, 0.0505, 0.1529], ["Hf", 0.264, 0.2357, 0.5651], ["O", 0.5771, 0.0398, 0.7396], ["Hf", 0.9245, 0.495, 0.6576], ["N", 0.8645, 0.9741, 0.1671], ["O", 0.6249, 0.2796, 0.024], ["O", 0.2764, 0.6069, 0.7649], ["N", 0.7052, 0.008, 0.9621], ["Hf", 0.1107, 0.3169, 0.8192], ["O", 0.0767, 0.1711, 0.2189], ["Hf", 0.8258, 0.336, 0.4264], ["Al", 0.1956, 0.6032, 0.905], ["Hf", 0.8824, 0.1011, 0.0174], ["O", 0.9076, 0.5107, 0.4737], ["O", 0.5457, 0.0522, 0.4709], ["O", 0.4442, 0.91, 0.0351], ["O", 0.297, 0.6142, 0.0244], ["O", 0.3974, 0.3916, 0.0669], ["Hf", 0.0942, 0.0882, 0.3902], ["Al", 0.5384, 0.1998, 0.4006], ["O", 0.9735, 0.7487, 0.4229], ["Hf", 0.4492, 0.7301, 0.0465], ["O", 0.1634, 0.5861, 0.2849], ["Al", 0.1047, 0.8631, 0.832], ["O", 0.8975, 0.1375, 0.3969], ["O", 0.787, 0.6282, 0.2736], ["N", 0.2509, 0.7924, 0.4423], ["O", 0.4855, 0.314, 0.8344], ["Hf", 0.7906, 0.9157, 0.8212], ["O", 0.5956, 0.5199, 0.9176], ["N", 0.0235, 0.9769, 0.532], ["O", 0.512, 0.8032, 0.4535], ["Al", 0.8313, 0.2471, 0.7226], ["Al", 0.5924, 0.9209, 0.365], ["O", 0.5187, 0.5795, 0.365], ["O", 0.8128, 0.2022, 0.1619], ["Al", 0.9569, 0.4245, 0.966], ["O", 0.0957, 0.184, 0.6978], ["N", 0.264, 0.3795, 0.2603], ["O", 0.5077, 0.5845, 0.1415], ["O", 0.0589, 0.0256, 0.0303], ["Al", 0.6176, 0.6256, 0.2519], ["Al", 0.0184, 0.9282, 0.1516], ["Hf", 0.1244, 0.7569, 0.3178], ["Al", 0.254, 0.4878, 0.6602], ["Al", 0.7734, 0.713, 0.6536], ["Al", 0.5519, 0.6519, 0.4984], ["O", 0.8501, 0.1004, 0.6489], ["O", 0.2495, 0.4351, 0.5134], ["N", 0.4635, 0.2594, 0.5456], ["Hf", 0.7261, 0.6344, 0.9068], ["Al", 0.784, 0.0753, 0.2844], ["O", 0.441, 0.7562, 0.8667], ["N", 0.4981, 0.2212, 0.2394], ["Al", 0.8467, 0.6478, 0.4189], ["N", 0.0005, 0.2687, 0.0168], ["N", 0.4852, 0.5758, 0.6326], ["O", 0.1134, 0.9396, 0.2764], ["O", 0.7488, 0.9613, 0.4019], ["O", 0.4303, 0.9478, 0.2926], ["Al", 0.8385, 0.5012, 0.1897], ["Hf", 0.2456, 0.91, 0.5736], ["O", 0.6873, 0.7718, 0.7749], ["O", 0.9345, 0.6776, 0.6418], ["O", 0.3404, 0.7324, 0.2175], ["Hf", 0.133, 0.4224, 0.3657], ["O", 0.1199, 0.821, 0.678], ["O", 0.2397, 0.9341, 0.8645], ["Hf", 0.5618, 0.3954, 0.6341], ["Hf", 0.3334, 0.5393, 0.1913], ["O", 0.7729, 0.5636, 0.7384], ["O", 0.2793, 0.3396, 0.7347], ["O", 0.6354, 0.0208, 0.2118], ["O", 0.8894, 0.322, 0.5937], ["N", 0.9461, 0.4013, 0.2758]]}, "structure_after_r2scan": {"lattice_angstrom": [[10.891, -0.095, 0.147], [-0.095, 10.984, 0.234], [0.147, 0.234, 11.2]], "sites_fractional": [["N", 0.2558, 0.0736, 0.4805], ["O", 0.6858, 0.2881, 0.7364], ["O", 0.8275, 0.1518, 0.8568], ["O", 0.586, 0.7898, 0.2564], ["Al", 0.3578, 0.2141, 0.8416], ["Al", 0.4286, 0.6951, 0.7327], ["Al", 0.0461, 0.8114, 0.5463], ["Al", 0.5014, 0.1056, 0.6287], ["O", 0.1017, 0.256, 0.4555], ["O", 0.4137, 0.8547, 0.6826], ["O", 0.078, 0.721, 0.8842], ["Al", 0.5108, 0.3996, 0.9705], ["Hf", 0.4191, 0.9419, 0.8504], ["O", 0.7292, 0.6801, 0.5176], ["Al", 0.8369, 0.0042, 0.5224], ["Hf", 0.7053, 0.8785, 0.1092], ["Al", 0.964, 0.7152, 0.0063], ["O", 0.0396, 0.7725, 0.1286], ["O", 0.7931, 0.8906, 0.6368], ["Al", 0.0104, 0.0542, 0.6614], ["O", 0.6799, 0.2331, 0.36], ["Al", 0.9543, 0.2743, 0.1869], ["O", 0.644, 0.6969, 0.073], ["Al", 0.3454, 0.273, 0.1794], ["O", 0.4476, 0.1087, 0.9392], ["O", 0.215, 0.2135, 0.9218], ["Al", 0.4235, 0.7511, 0.3362], ["Hf", 0.6259, 0.1714, 0.885], ["O", 0.6837, 0.422, 0.512], ["O", 0.9874, 0.9521, 0.7878], ["N", 0.8344, 0.8095, 0.961], ["O", 0.6841, 0.4486, 0.2061], ["O", 0.9264, 0.3746, 0.8102], ["Al", 0.6431, 0.2887, 0.1925], ["O", 0.1135, 0.4704, 0.9255], ["O", 0.3625, 0.1066, 0.7209], ["N", 0.8807, 0.5569, 0.028], ["O", 0.1102, 0.4798, 0.6878], ["O", 0.284, 0.1302, 0.1346], ["Al", 0.1378, 0.1601, 0.0628], ["Hf", 0.4427, 0.0356, 0.1669], ["Hf", 0.2549, 0.2331, 0.5656], ["O", 0.5903, 0.0457, 0.7496], ["Hf", 0.9363, 0.5087, 0.654], ["N", 0.8536, 0.9703, 0.1778], ["O", 0.6214, 0.2925, 0.0276], ["O", 0.2836, 0.6164, 0.7563], ["N", 0.6973, 0.0146, 0.978], ["Hf", 0.1146, 0.3208, 0.8124], ["O", 0.0629, 0.1652, 0.2165], ["Hf", 0.8265, 0.3331, 0.4333], ["Al", 0.1912, 0.6074, 0.8869], ["Hf", 0.8733, 0.1054, 0.0277], ["O", 0.9292, 0.519, 0.4707], ["O", 0.5213, 0.044, 0.4834], ["O", 0.4669, 0.8984, 0.048], ["O", 0.2904, 0.6203, 0.0046], ["O", 0.3729, 0.3779, 0.055], ["Hf", 0.0931, 0.0829, 0.3866], ["Al", 0.5229, 0.1986, 0.4048], ["O", 0.9952, 0.7498, 0.4043], ["Hf", 0.4543, 0.7134, 0.0472], ["O", 0.1412, 0.5775, 0.2629], ["Al", 0.1216, 0.8613, 0.8023], ["O", 0.8859, 0.1461, 0.395], ["O", 0.7878, 0.6352, 0.2773], ["N", 0.2631, 0.7611, 0.4359], ["O", 0.4864, 0.3183, 0.8356], ["Hf", 0.7879, 0.9309, 0.8199], ["O", 0.5703, 0.5403, 0.9233], ["N", 0.005, 0.9731, 0.519], ["O", 0.5068, 0.803, 0.4743], ["Al", 0.8409, 0.2485, 0.7236], ["Al", 0.5815, 0.9227, 0.375], ["O", 0.5128, 0.6024, 0.3702], ["O", 0.797, 0.2053, 0.1688], ["Al", 0.9569, 0.4268, 0.963], ["O", 0.1023, 0.1832, 0.6931], ["N", 0.241, 0.3665, 0.257], ["O", 0.4761, 0.5588, 0.1577], ["O", 0.0462, 0.0287, 0.0285], ["Al", 0.6143, 0.6076, 0.2378], ["Al", 0.0119, 0.9267, 0.1535], ["Hf", 0.154, 0.7564, 0.2941], ["Al", 0.2783, 0.4975, 0.6489], ["Al", 0.7837, 0.7297, 0.6588], ["Al", 0.5659, 0.6494, 0.5064], ["O", 0.8564, 0.1095, 0.6441], ["O", 0.2528, 0.4318, 0.5087], ["N", 0.4679, 0.2603, 0.5515], ["Hf", 0.7268, 0.6379, 0.9146], ["Al", 0.7753, 0.0762, 0.2903], ["O", 0.4588, 0.756, 0.8731], ["N", 0.4854, 0.2163, 0.2427], ["Al", 0.8595, 0.6559, 0.4156], ["N", 0.9911, 0.2727, 0.0231], ["N", 0.4823, 0.5696, 0.6358], ["O", 0.1177, 0.9395, 0.2691], ["O", 0.7364, 0.9627, 0.4106], ["O", 0.4115, 0.9316, 0.313], ["Al", 0.8381, 0.5112, 0.1907], ["Hf", 0.3285, 0.9011, 0.5259], ["O", 0.6867, 0.7702, 0.7883], ["O", 0.9494, 0.7029, 0.6302], ["O", 0.3307, 0.7237, 0.205], ["Hf", 0.1225, 0.4256, 0.3751], ["O", 0.1671, 0.848, 0.6482], ["O", 0.2469, 0.9181, 0.8764], ["Hf", 0.5636, 0.3923, 0.6407], ["Hf", 0.2955, 0.5237, 0.1632], ["O", 0.7928, 0.5762, 0.7496], ["O", 0.2865, 0.3427, 0.7302], ["O", 0.6226, 0.0191, 0.2285], ["O", 0.897, 0.3349, 0.5972], ["N", 0.9322, 0.4006, 0.279]]}, "run_times": ["r²SCAN and HSE06 on the channel's crystal in our DFT code (8 atoms): 227 s on 16 vCPUs (AMD EPYC).", "melt, quench and vibrations of the glass with PET-MAD, 6 runs (115 atoms): 997 to 3,422 s each on 4 vCPUs (AMD EPYC, Intel Xeon).", "r²SCAN relaxation of the glass in our DFT code, 6 runs (115 atoms): 173 to 514 s each on 16 vCPUs (AMD EPYC, Intel Xeon).", "levels of the glass in our DFT code, once with HSE06 and twice with dielectric-dependent PBE0, 6 runs (115 atoms): 279 to 672 s each on 16 vCPUs (AMD EPYC, Intel Xeon).", "melt and quench of the insulator on the channel with PET-MAD, 10 runs (242 atoms): 697 to 1,154 s each on 16 vCPUs (AMD EPYC, Intel Xeon).", "r²SCAN relaxation of the stack in our DFT code, 10 runs (242 atoms): 230 to 758 s each on 16 vCPUs (AMD EPYC, Intel Xeon)."]}